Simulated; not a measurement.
{"formula": "Sc7In3N2", "space_group": "Cmmm", "property": "electric field gradients and quadrupole couplings", "method": {"name": "r²SCAN", "program": "dft", "known_error": "In our tests on 74 crystals, 83 quadrupole couplings of various elements lay typically 10% from the measured ones, and within 25% four times in five, though small ones can be far off."}, "notes": ["The gradients are for atoms at rest. Vzz is the tensor's principal value of largest size. A coupling is the size of eQVzz/h, for the isotope's tabulated quadrupole moment Q (Stone, IAEA, INDC(NDS)-0833, 2021). A site's number counts its element's sites in the structure's order.", "Spin–orbit coupling is left out, which can move the gradients at and beside In. In our tests it moved some heavy elements' by next to nothing, and Bi's in Bi₂Se₃ by over half."], "caution": "Some of these results are doubtful; see the notes after them.", "values": {"sites": {"Sc1": {"Vzz_1e21_V_per_m2": -6.84, "asymmetry": 0.08, "isotope": "45Sc", "quadrupole_coupling_size_MHz": 36.4, "highest_NQR_line_MHz": 7.79}, "Sc2": {"Vzz_1e21_V_per_m2": -2.66, "asymmetry": 0.06, "isotope": "45Sc", "quadrupole_coupling_size_MHz": 14.1, "highest_NQR_line_MHz": 3.03}, "Sc3": {"Vzz_1e21_V_per_m2": -6.74, "asymmetry": 0.0, "isotope": "45Sc", "quadrupole_coupling_size_MHz": 35.9, "highest_NQR_line_MHz": 7.69}, "Sc4": {"Vzz_1e21_V_per_m2": -7.77, "asymmetry": 0.13, "isotope": "45Sc", "quadrupole_coupling_size_MHz": 41.4, "highest_NQR_line_MHz": 8.85}, "In1": {"Vzz_1e21_V_per_m2": -0.9, "asymmetry": 0.28, "Vzz_axis": "along a", "isotope": "115In", "quadrupole_coupling_size_MHz": 16.9, "highest_NQR_line_MHz": 2.79}, "In2": {"Vzz_1e21_V_per_m2": 7.98, "asymmetry": 0.67, "Vzz_axis": "along b", "isotope": "115In", "quadrupole_coupling_size_MHz": 149, "highest_NQR_line_MHz": 23.9}, "N": {"Vzz_1e21_V_per_m2": -0.84, "asymmetry": 0.15, "isotope": "14N", "quadrupole_coupling_size_MHz": 0.413, "highest_NQR_line_MHz": 0.325}}}, "structure": {"cell": {"a": 4.481, "b": 22.636, "c": 4.399}, "sites": [["Sc", "2a", 0, 0, 0], ["Sc", "4i", 0, 0.1975, 0], ["Sc", "4i", 0, 0.3988, 0], ["Sc", "4j", 0, 0.0967, 0.5], ["In", "2c", 0.5, 0, 0.5], ["In", "4j", 0, 0.3047, 0.5], ["N", "4i", 0, 0.0983, 0]], "relaxed_in": "r²SCAN", "starting_structure": "a calculated one from the Alexandria database"}, "ground_state": {"method": "r²SCAN", "program": "dft", "energy_above_hull_meV_per_atom": 34, "magnetic_order": "none"}, "notes_on_the_results": {"notes": ["By Löwdin's projections, In1's p orbital along the axis of Vzz holds 1.01 electrons, and the two across it 1.00 each on average; In2's p orbital along the axis of Vzz holds 0.84 electrons, and the two across it 0.97 each on average. These counts move charge from anions to cations, so they compare only between sites with like neighbours, and to about 0.03 electron. In our tests an imbalance of under 0.2 electron followed the gradient poorly.", "At Sc1, Sc2, Sc3, Sc4 and N, a coarser mesh of k-points may change the gradient by up to a quarter, or by 0.04 × 10²¹ V/m² where it is small."]}, "run_times": {"this_property": ["r²SCAN single point with electric field gradients, 2 runs (12 atoms): 10 s (480 k-points) and 13 s (800 k-points) on 16 vCPUs (AMD EPYC).", "r²SCAN single point (12 atoms, 480 k-points): 12 s on 16 vCPUs (AMD EPYC).", "Together these used 9.3 vCPU-minutes."]}}